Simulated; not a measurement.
{"fragment": "NiCl2", "formula": "NiCl2", "covered_by": "Si*, 3 in the cell, or 2.6 a nm²", "face": "NiSi(111)", "about": "Part of a network of reactions for the thermal atomic layer deposition of NiSi on itself. The slab was cut from the crystal at rev-vdW-DF2's lattice (a = 5.156, b = 3.364, c = 5.600 Å), and is 8.2 Å thick, with its lowest 57% of atoms held and Ni and Si outermost. In rev-vdW-DF2 it had the lowest surface energy, by only 1 to 3%, of 39 endings of 9 low-index faces that aren't polar, each in its smallest cell, at chemical potentials midway between those of the film's equilibria with its two neighbouring solids. In rev-vdW-DF2's tests of this slab with Cl, CO and an adatom, a finer k-mesh than the energies' moved an energy of adsorption by up to 0.01 eV (0.8%), a wider cell (where the site was the same) by 0.009 eV (0.7%), and more held layers by 0.03 eV (2.3%), where the percentages are of those energies' mean size.", "method": "Plane-wave PAW DFT in our DFT code. rev-vdW-DF2 made the structures and vibrations, from starts that learned potentials proposed, and r²SCAN+rVV10, optB88-vdW and RPBE are single points on those structures. optB88-vdW is close kin to rev-vdW-DF2, so their agreement shows little. RPBE has no dispersion, so it binds large fragments too weakly, to the slab and to each other. A star marks what is adsorbed. Energies are electronic, with no zero-point energy unless they say so. PET-MAD ran with D3 dispersion. The slab is Ni42Si48, with its lowest 51 atoms held, in a cell of 1.16 nm² by 25 Å, with a dipole correction. Its k-mesh is 2×2 shifted for structures and 3×3 shifted for energies, which are extrapolated from a Gaussian smearing of 0.2 eV. Each energy had a search for lower electronic states. rev-vdW-DF2's also tested for a magnet, and the other methods have spin only where it found one. In a bond or a structure the slab's atoms are marked (s) and the layer's (l), and z is from the slab's highest atom under the layer alone. Atoms count as bonded within 1.22 times the sum of their covalent radii plus 0.1 Å, and hollows of different stacking aren't told apart. Wavenumbers are with the slab held still, so by the reduced mass the stretch of a bond to one of its atoms is too low, by up to about half where that atom is much the lighter. The layer is held still too, so the stretch of a heavy atom's bond to one of its light atoms can be several times too low. The layer serves as the surface. Its atoms stay near their places in the lowest arrangement found in which all touch the slab, and none of the slab's moves by over about 1.8 Å. Each energy is taken against that layer alone. Whatever the equation names is added to the whole layer. Whether such a layer would form, or last at a process's temperature, isn't tested here.", "the_layer_alone_in_rev-vdW-DF2": {"copies_by_their_bonds": {"Si to 2 Ni and 3 Si": 3}}, "known_errors": ["Against 9 binding energies of H, O and small molecules on Ru, Rh and Ir, derived from measurements, the mean absolute error was 0.33 eV (29% of the mean size) in rev-vdW-DF2, 0.49 (43%) in r²SCAN+rVV10, 0.33 (29%) in optB88-vdW and 0.29 (25%) in RPBE. In rev-vdW-DF2, all of them were too strong. RPBE's error is mostly that of NH₃ and two alkanes, which it binds too weakly or not at all. In rev-vdW-DF2, 7 differences between them of over 0.2 eV (0.61 on average) were 25% off, and 100% had the right sign. So rev-vdW-DF2 missed our pass mark (0.2 eV and 25%, with differences under 50% off and 85% right in sign). Trends between faces are barely tested. No measured case had a halogen, a precursor or a large ligand, or was on Mo or a compound.", "In all 26 whole reactions that were checked against tabulated enthalpies (of metal halides, carbonyls and RuO₄), all four methods put the way from the gaseous precursor to the film too far uphill, by a mean 1.6 to 1.9 eV a molecule (47% to 57% of the mean size). Their spread doesn't show this error, and how it's shared among the steps is unknown.", "That check is of clean faces. Among spectators only two values were checked, water's binding among O on Ru and CO's barrier to burning among O on Rh (with 0.44 of a layer, against the measured 0.5), and the mean absolute error was 0.18 eV (20% of the mean size) in rev-vdW-DF2, 0.33 (37%) in r²SCAN+rVV10, 0.18 (21%) in optB88-vdW and 0.27 (30%) in RPBE. These are too few for a pass.", "A lower arrangement may exist. A fragment that is no step's reactant has seldom had such a start.", "Of 161 random states and tops on covered faces, a search twice as long from another seed found one lower by over 0.1 eV for 29 (18%), by 1.12 eV at most, and only a higher one for 25. It found one for 1 of the 2 that had none.", "In 14 random cases with no spin in the narrower cells, VASP's r²SCAN+rVV10 gave the saddles' heights over their two ends within 0.008 eV of this program's on average (1.0% of their mean size), and 0.04 eV at worst."], "search": "The learned potential PET-MAD relaxed 112 starts, and then 64 changes to the lowest. The starts brought the free molecule down onto the layer, and as that could bond its centre to the surface, 48 more were docked. Another learned potential relaxed the lowest again, with more starts. DFT relaxed 4 of the proposed structures.", "reaction": "NiCl2(g) → NiCl2*", "its_energy_eV": {"covered": {"rev-vdW-DF2": -3.63, "r²SCAN+rVV10": -3.43, "optB88-vdW": -3.55, "RPBE": -2.42, "range": "1.21 eV, 37% of their mean size (0.20 eV without RPBE)", "signs": "agree"}, "clean": {"rev-vdW-DF2": -4.15, "r²SCAN+rVV10": -4.05, "optB88-vdW": -4.03, "RPBE": -2.95}}, "rise_from_the_clean_face_eV": {"rev-vdW-DF2": 0.51, "r²SCAN+rVV10": 0.63, "optB88-vdW": 0.49, "RPBE": 0.53, "range": "0.14 eV, 26% of their mean size (0.14 eV without RPBE)", "signs": "agree"}, "in_rev-vdW-DF2": {"bonded": "Ni to 4 Si; Cl to 1 Si (×2)", "bonded_on_the_clean_face": "Ni to 2 Ni and 3 Si; Cl to 1 Ni; Cl to 1 Si", "bonds_to_the_slab_Å": {"Ni1–Si(s)": [2.24, 2.26, 2.31], "Ni1–Si(l)": [2.58], "Cl2–Si(s)": [2.38], "Cl3–Si(l)": [2.19]}, "own_bonds_Å": {"Ni1–Cl2": 2.27, "Ni1–Cl3": 2.47}, "bader_charge_e": -1.36, "bader_charges_e": {"Ni1": -0.14, "Cl2": -0.56, "Cl3": -0.66}, "work_function_eV": {"the_layer_alone": 4.85, "with_it": 5.06}, "structure_Å": "Ni1 0.00 0.00 0.80; Cl2 1.83 0.31 2.12; Cl3 -0.98 -1.53 2.48; Si(s) -1.25 -0.77 -0.89; Si(s) 0.12 1.98 -0.37; Si(s) 2.00 0.02 -0.24; Si(l) -0.46 -2.54 0.61"}, "doubts": ["Some of these results are doubtful; see the notes after them."], "notes_on_the_results": {"doubts": ["On PET-MAD 31 of 112 starts of NiCl2* broke up, so it may split as it lands. Its state is only the lowest that stayed whole.", "On PET-MAD 30 of 112 starts of NiCl2* on the clean face broke up, so it may split as it lands. Its state is only the lowest that stayed whole."]}, "run_times": ["a search for a fragment's layers with the learned potential PET-MAD (111 atoms): 1,681 s on 16 vCPUs (AMD EPYC).", "anneals by molecular dynamics, and relaxations with a learned potential, and not DFT (93 atoms): 109 s on one shared H100.", "relaxations with a learned potential, and not DFT, 2 runs (93 to 96 atoms): 1 to 18 s each on one shared H100.", "rev-vdW-DF2 relaxation of a slab in our DFT code, 6 runs (93 to 96 atoms): 56 to 196 s each on 16 vCPUs (AMD EPYC, Intel Xeon).", "rev-vdW-DF2 single point on a slab in our DFT code, with a search for lower electronic states, 3 runs (93 to 96 atoms): 19 to 360 s each on 16 vCPUs (AMD EPYC).", "a search for a fragment's poses with the learned potential PET-MAD (96 atoms): 874 s on 16 vCPUs (AMD EPYC).", "r²SCAN+rVV10 single point on a slab in our DFT code, with a search for lower electronic states, 2 runs (93 to 96 atoms): 116 to 187 s each on 16 vCPUs (AMD EPYC).", "optB88-vdW single point on a slab in our DFT code, with a search for lower electronic states, 2 runs (93 to 96 atoms): 39 to 68 s each on 16 vCPUs (AMD EPYC, Intel Xeon).", "RPBE single point on a slab in our DFT code, with a search for lower electronic states, 2 runs (93 to 96 atoms): 42 to 47 s each on 16 vCPUs (AMD EPYC).", "rev-vdW-DF2 force constants of an adsorbate by finite differences in our DFT code (96 atoms): 353 s on 16 vCPUs (AMD EPYC)."]}